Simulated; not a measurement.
{"formula": "Pa3O8", "space_group": "P-62m", "property": "relaxed structure and formation energy", "method": {"name": "r²SCAN", "program": "our DFT code", "known_error": "On compounds of Pa to Cm in our tests, with or without rVV10, it missed over 50 measured formation enthalpies by 0.07 to 0.08 eV per atom and 147 volumes by 2.2% on average. Its competing phases and elements may have used any of our builds. Put on one zero, their energies agreed within 0.13 meV per atom in nine of ten, but about one magnetic run in fifty ended in another state."}, "notes": ["The values with spin–orbit coupling rest on a further run, with no atom moved. All the others leave it out. With Pa to Cm we haven't tested the coupling's effect on the formation energy against measurement, and it can differ much between functionals and between programs.", "The hull is built from a list of measured and predicted phases of these elements, in the same method. Most of those were relaxed by a learned potential and then loosely by DFT, which in a few left the potential's cell as it was.", "In our tests the cohesive energies of Th to Cm missed by up to 1 eV per atom.", "The states at the Fermi level are averaged over about 0.1 eV.", "A label such as O1 counts that element's sites, in the structure's order.", "The formation energy is relative to tetragonal Pa and O₂ molecules.", "Few compounds of Pa have been made, so a missing competing phase is likelier than usual.", "Protactinium has no stable isotope, so this crystal is radioactive."], "caution": "Some of these results are doubtful; see the notes after them.", "structure": {"cell": {"a": 6.903, "c": 4.2}, "sites": [["Pa", "3f", 0.3562, 0, 0], ["O", "2c", "1/3", "2/3", 0], ["O", "3f", 0.7347, 0, 0], ["O", "3g", 0.3653, 0, 0.5]], "relaxed_in": "r²SCAN", "before_relaxation": {"source": "a guess, made by putting other elements into another crystal's structure, and relaxing or resizing it with learned potentials", "space_group": "Amm2", "cell": {"a": 4.202, "b": 12.051, "c": 6.862}, "sites": [["Pa", "2a", 0, 0, 0], ["Pa", "4d", 0, 0.1771, 0.462], ["O", "2a", 0, 0, 0.3729], ["O", "2b", 0.5, 0, 0.0094], ["O", "4d", 0, 0.1271, 0.7677], ["O", "4d", 0, 0.1683, 0.1393], ["O", "4e", 0.5, 0.1835, 0.4544]]}}, "values": {"formation_energy_eV_per_atom": -3.559, "energy_above_hull_meV_per_atom": 115, "cohesive_energy_eV_per_atom": 7.36, "band_gap_eV": 0.0, "states_at_fermi_level_per_eV_per_atom": 0.52, "unenhanced_sommerfeld_coefficient_mJ_per_K2_per_mol_of_atoms": 1.22, "density_g_per_cm3": 7.87, "volume_Å3_per_atom": 15.76, "magnetic_order": "none", "formation_energy_with_spin_orbit_eV_per_atom": -3.609, "band_gap_with_spin_orbit_eV": 0.0, "states_at_fermi_level_with_spin_orbit_per_eV_per_atom": 0.36, "dimensions_of_bonding": 3, "is_polar": false, "nearest_neighbours_Å": {"Pa–O": 2.1}, "neighbours": {"Pa": "7 O (6 at 2.10 to 2.23 and 1 at 2.61 Å) [distorted PaO₇ pentagonal bipyramid]", "O1": "3 Pa at 2.23 Å", "O2": "3 Pa (2 at 2.21 and 1 at 2.61 Å, the nearest two 148° apart)", "O3": "2 Pa at 2.10 Å (177° apart)"}, "shortest_distances_of_other_pairs_Å": {"Pa–Pa": 3.86}, "lowest_mixture_of_other_formulas": [{"formula": "Pa2O5", "space_group": "R-3m", "share_of_atoms": 0.955, "formation_energy_eV_per_atom": -3.848, "structure_is_from": "our own calculations"}, {"formula": "O2", "space_group": "C2/m", "share_of_atoms": 0.045, "formation_energy_eV_per_atom": -0.028, "structure_is_from": "the Materials Project"}], "energy_above_that_mixture_meV_per_atom": 115}, "notes_on_the_results": {"notes": ["DFT reaches this structure both by itself and after a learned potential has taken the relaxation's first steps. No distortion of lower symmetry was looked for, except any that an order of spins or orbitals brings, so the crystal may be unstable against one.", "The crystal's relaxation began in space group Amm2 with 11 atoms in the primitive cell, and ended within 0.03 Å of the higher symmetry of space group P-62m.", "Through its 7 O, Pa shares edges with 4 Pa, and corners with 4 Pa.", "An estimate puts this formula's other structure higher. It rests on a stored DFT result in VASP's r²SCAN, shifted by a fit to the scale of our DFT code's r²SCAN. Only the shift depends on a structure that a learned potential relaxed. The nearest is in space group Cmmm, and is estimated to lie about 5 meV per atom higher.", "The relaxed crystal is itself among the listed phases, one built by analogy with a form of U₃O₈.", "No lower state came from starting with parallel or opposed spins.", "Spin–orbit coupling's change in the states at the Fermi level is so large that it may come from a sharp peak in the density of states, and is then unreliable.", "By the formula's charges, its anions' p bands have holes, which r²SCAN tends to spread too far. A real crystal would probably trap those, on single anions or between two, and so have a gap."]}, "run_times": {"relaxation_and_ground_state": ["The learned potential PET-MAD, first guess at the structure, which DFT may not use (11 atoms): 17 s on 4 vCPUs (AMD EPYC).", "Our DFT code, r²SCAN single point, 9 runs (11 atoms): from 22 s (150 k-points, light settings) to 66 s (150 k-points, spin-polarised, light settings) on 4 vCPUs (Intel Xeon), summing to 5.5 min.", "Our DFT code, r²SCAN single point, 3 runs (22 atoms, spin-polarised, light settings): from 14 s (84 k-points) to 25 s (96 k-points) on 16 vCPUs (Intel Xeon), summing to 53 s.", "Our DFT code, r²SCAN relaxation, 5 runs (11 atoms): from 16 s (96 k-points, spin-polarised, 4 steps) to 53 s (224 k-points, spin-polarised, 6 steps) on 16 vCPUs (Intel Xeon), summing to 2.7 min.", "Our DFT code, r²SCAN single point with band energies (11 atoms, 288 k-points, bands at 219 k-points): 13 s on 16 vCPUs (Intel Xeon).", "Our DFT code, r²SCAN single point with density of states (11 atoms, 147 k-points, 1,176-point k-mesh for the density of states): 18 s on 16 vCPUs (Intel Xeon).", "Our DFT code, r²SCAN+SOC single point with density of states (11 atoms, 147 k-points, 1,176-point k-mesh for the density of states): 41 s on 16 vCPUs (Intel Xeon).", "Together these used 99 vCPU-minutes."]}}